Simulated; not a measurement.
{"formula": "MgAlSi", "space_group": "Pnma", "property": "surface energy and work function", "of": {"face": "(1 0 1)", "termination": "MgSi, with Mg at 0.38 Å beneath it as cut"}, "method": {"name": "r²SCAN on a slab", "program": "dft", "known_error": "In our r²SCAN tests, work functions were 0.2 eV too low on average and up to 0.7 (37 faces of 16 crystals), and five elements' mean surface energies within 21% of measurement; compounds' are untested."}, "notes": ["The surface stress is rough: in our test on one face of a metal, it went from 0.8 to 1.9 N/m with the mesh and the thickness.", "The slab is bare and stoichiometric. A learned potential (PET-OMat) chose its cut and starting positions, from which r²SCAN relaxed it. A reconstruction may have been missed, and no other thickness was tried."], "values": {"surface_energy_J_per_m2": 0.77, "work_function_eV": 3.72, "tensile_surface_stress_averaged_over_directions_N_per_m": 1.8, "outer_atoms_move_out_from_slab_middle_A": {"Si": -0.02, "Mg": -0.07}}, "structure": {"cell": {"a": 6.566, "b": 3.998, "c": 8.003}, "sites": [["Mg", "4c", 0.038, 0.25, 0.1743], ["Al", "4c", 0.1392, 0.25, 0.5674], ["Si", "4c", 0.2586, 0.25, 0.8783]], "relaxed_in": "r²SCAN", "starting_structure": "a calculated one from the Materials Project", "slab": {"atoms": 36, "thickness_A": 15.2, "surface_cell": {"a": 4.0, "b": 10.35, "gamma": 90.0}}}, "ground_state": {"method": "r²SCAN", "program": "dft", "energy_above_hull_meV_per_atom": 77, "magnetic_order": "none"}, "notes_on_the_results": {"notes": ["The cut breaks 14.5 Mg–Si (2.78 to 2.82 Å), 9.7 Mg–Al (3.04 Å) and 4.8 Al–Si (2.61 Å) bonds per nm², besides 4.8 Mg–Al (3.26 Å) and 4.8 Mg–Mg (3.47 Å) contacts, for the two new faces together."]}, "run_times": {"this_property": ["The learned potential PET-OMat, first guess at the structure, which DFT may not use (12 atoms): 12 s on 4 vCPUs (AMD EPYC).", "The learned potential PET-OMat, screening and relaxations of candidate slabs, 3 runs (at most 112 atoms): from 49 s (1 face) to 3.6 min (13 faces) on 16 vCPUs (AMD EPYC), summing to 5.7 min.", "r²SCAN relaxation in a fixed cell, 3 runs (cell with vacuum, 5 steps): from 22 s (24 atoms, 50 k-points) to 34 s (36 atoms, 40 k-points) on 16 vCPUs (AMD EPYC), summing to 86 s.", "r²SCAN single point, 6 runs: from 10 s (12 atoms, 980 k-points) to 50 s (36 atoms, 84 k-points, cell with vacuum) on 16 vCPUs (AMD EPYC), summing to 2.4 min.", "Together these used 2.6 vCPU-hours.", "These runs were for 3 cuts of its faces together."]}}